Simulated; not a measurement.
{"formula": "Tl3HgCd2F9", "space_group": "P-3m1", "property": "relaxed structure and formation energy", "method": {"name": "r²SCAN", "program": "our DFT code", "known_error": "On oxides and halides in our tests, it missed measured formation enthalpies by 0.07 eV per atom and volumes by 1% on average. Its competing phases and elements may have used any of our builds. Put on one zero, their energies agreed within 0.13 meV per atom in nine of ten, but about one magnetic run in fifty ended in another state."}, "notes": ["A learned potential took the relaxation's first steps, and DFT finished it. No distortion of lower symmetry was looked for, except any that an order of spins or orbitals brings, so the crystal may be unstable against one.", "The values with spin–orbit coupling rest on a further run, with no atom moved. All the others leave it out. In our tests on six compounds, our DFT code and VASP differed by 0.01 eV per atom on average in the coupling's effect on the formation energy.", "The hull is built from a list of measured and predicted phases of these elements, in the same method. Most of those were relaxed by a learned potential and then loosely by DFT, which in a few left the potential's cell as it was.", "Without spin–orbit coupling, which lowers free atoms of Tl, Pb, Bi and Po, the cohesive energy is too high.", "A label such as Tl1 counts that element's sites, in the structure's order.", "Our list of phases has no other structure of this formula, so none was compared.", "Without spin–orbit coupling, the gap in r²SCAN of a halide of Tl or Pb is typically about 10% too narrow.", "With spin–orbit coupling a gap in r²SCAN is usually too narrow, so it needn't be nearer the real one than the gap without."], "structure": {"cell": {"a": 6.296, "c": 7.69}, "sites": [["Tl", "1a", 0, 0, 0], ["Tl", "2d", "1/3", "2/3", 0.3469], ["Hg", "1b", 0, 0, 0.5], ["Cd", "2d", "1/3", "2/3", 0.8404], ["F", "3e", 0.5, 0, 0], ["F", "6i", 0.1716, 0.8284, 0.6678]], "relaxed_in": "r²SCAN", "before_relaxation": {"source": "a calculated one from the Alexandria database", "space_group": "P-3m1", "cell": {"a": 6.413, "c": 7.846}, "sites": [["Tl", "1a", 0, 0, 0], ["Tl", "2d", "1/3", "2/3", 0.3476], ["Hg", "1b", 0, 0, 0.5], ["Cd", "2d", "1/3", "2/3", 0.8403], ["F", "3e", 0.5, 0, 0], ["F", "6i", 0.1713, 0.8287, 0.6681]]}}, "values": {"formation_energy_eV_per_atom": -2.068, "energy_above_hull_meV_per_atom": 28, "cohesive_energy_eV_per_atom": 3.19, "band_gap_eV": 3.53, "gap_is_direct": false, "least_direct_gap_eV": 3.71, "density_g_per_cm3": 7.61, "volume_Å3_per_atom": 17.6, "magnetic_order": "none", "formation_energy_with_spin_orbit_eV_per_atom": -2.022, "band_gap_with_spin_orbit_eV": 3.36, "least_direct_gap_with_spin_orbit_eV": 3.6, "dimensions_of_bonding": 3, "is_polar": false, "nearest_neighbours_Å": {"Cd–F": 2.19, "Hg–F": 2.27, "Tl–F": 3.03}, "neighbours": {"Tl1": "12 F (6 at 3.15 and 6 at 3.17 Å) [TlF₁₂ cuboctahedron]", "Tl2": "12 F (3 at 3.03, 6 at 3.15 and 3 at 3.23 Å) [TlF₁₂ cuboctahedron]", "Hg": "6 F at 2.27 Å [HgF₆ octahedron]", "Cd": "6 F (3 at 2.19 and 3 at 2.21 Å) [CdF₆ octahedron]", "F1": "2 Cd at 2.19 Å (180° apart) and 4 Tl (2 at 3.15 and 2 at 3.23 Å)", "F2": "1 Cd at 2.21 Å, 1 Hg at 2.27 Å (Cd–F–Hg 178°) and 4 Tl (1 at 3.03, 2 at 3.15 and 1 at 3.17 Å)"}, "shortest_distances_of_other_pairs_Å": {"Tl–Cd": 3.79, "Tl–Hg": 3.82}, "lowest_mixture_of_other_formulas": [{"formula": "TlCdF3", "space_group": "Pbam", "share_of_atoms": 0.5, "formation_energy_eV_per_atom": -2.26, "structure_is_from": "the Materials Project"}, {"formula": "Tl3F5", "space_group": "Pnma", "share_of_atoms": 0.267, "formation_energy_eV_per_atom": -2.007, "structure_is_from": "Alexandria"}, {"formula": "HgF", "space_group": "I4/mmm", "share_of_atoms": 0.133, "formation_energy_eV_per_atom": -1.358, "structure_is_from": "the Materials Project"}, {"formula": "CdF2", "space_group": "Fm-3m", "share_of_atoms": 0.1, "formation_energy_eV_per_atom": -2.495, "structure_is_from": "the Materials Project"}], "energy_above_that_mixture_meV_per_atom": 28}, "notes_on_the_results": {"notes": ["Through its 12 F, Tl1 shares faces with 6 Tl, 2 Hg and 6 Cd, and corners with 12 Tl. Through its 12 F, Tl2 shares faces with 6 Tl, 3 Hg and 5 Cd, and corners with 12 Tl. Through its 6 F, Hg shares faces with 8 Tl, and corners with 6 Cd. Through its 6 F, Cd shares faces with 8 Tl, and corners with 3 Hg and 3 Cd (Cd–F–Cd 180°).", "The formation energy is relative to hcp Tl, solid Hg, hcp Cd and F₂ molecules.", "No moments survive from a start with parallel spins.", "The band gap is indirect, from A to L. The least direct gap lies at A."]}, "run_times": {"relaxation_and_ground_state": ["The learned potential PET-MAD, first guess at the structure, which DFT may not use (15 atoms): 10 s on 4 vCPUs (AMD EPYC).", "Our DFT code, r²SCAN single point, 2 runs (15 atoms, 36 k-points): 9 s and 13 s (spin-polarised) on 4 vCPUs.", "Our DFT code, r²SCAN relaxation (15 atoms, 36 k-points, 5 steps): 16 s on 4 vCPUs (Intel Xeon).", "Our DFT code, r²SCAN relaxation (15 atoms, 144 k-points, 2 steps): 8 s on 16 vCPUs (Intel Xeon).", "Our DFT code, r²SCAN single point with band energies (15 atoms, 36 k-points, bands at 54 k-points): 22 s on 4 vCPUs (Intel Xeon).", "Our DFT code, r²SCAN single point with band energies (15 atoms, 36 k-points, bands at 56 k-points): 4 s on 16 vCPUs (AMD EPYC).", "Our DFT code, r²SCAN+SOC single point with band energies, 2 runs (15 atoms, 36 k-points): 10 s (with a search for the band edges over many further k-points) and 11 s (bands at 8 k-points) on 16 vCPUs (Intel Xeon).", "Together these used 13 vCPU-minutes."]}}